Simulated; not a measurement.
{"formula": "Rb2GeF6", "space_group": "Fm-3m", "property": "Bader charges", "method": {"name": "r²SCAN, with Bader's analysis of the density", "program": "our DFT code", "known_error": "In our tests on over 100 crystals, our DFT code's and VASP's mean charges of an element differed by 0.01 e in the median, and by about 0.3 e at most, in perchlorates, where our DFT code's match a calculation with all the electrons."}, "notes": ["A Bader charge is not an oxidation state: in a salt it's usually smaller, and in an alloy it also counts how the atoms share the space.", "Our own script averages the atoms' charges, and gives any maximum of the density on a bond between two like atoms of a non-metal or metalloid to those atoms.", "The remaining notes are on the crystal's structure and ground state.", "The gap of a halide in r²SCAN is typically 25 to 35% too narrow, by our tests."], "structure": {"cell": {"a": 8.508}, "sites": [["Rb", "8c", 0.25, 0.25, 0.25], ["Ge", "4a", 0, 0, 0], ["F", "24e", 0.2122, 0, 0]], "relaxed_in": "r²SCAN", "starting_structure": "a calculated one from the Materials Project"}, "values": {"mean_charges_e": {"Rb": 0.93, "Ge": 2.77, "F": -0.77}, "mean_basin_volumes_Å3": {"Rb": 25.2, "Ge": 5.4, "F": 15.7}}, "ground_state": {"method": "r²SCAN", "program": "our DFT code", "energy_above_hull_meV_per_atom": 0, "magnetic_order": "none"}, "notes_on_the_results": {"notes": ["The basins leave out 3% of the cell, where the density is under 0.001 electrons per bohr³."]}, "run_times": {"this_property": ["Our DFT code, r²SCAN single point with Bader charges (9 atoms, 6×6×6 k-mesh): 7 s on 4 vCPUs (AMD EPYC)."]}}